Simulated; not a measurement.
{"formula": "C14H8N2O6U", "space_group": "P-1", "property": "band gap", "method": {"name": "HSE06, without phonons or spin–orbit coupling, but for the values that name the coupling", "program": "dft", "known_error": "In our three tests on gaps that end in an empty f level, HSE06 without spin–orbit coupling lay 0 to 1.1 eV above the measured optical gap."}, "notes": ["HSE06's band edges were sought on its k-mesh, at points where the ground state's bands lie at or near their edges, and where its own levels pointed to a narrower gap. So a place that symmetry doesn't fix is usually taken from those bands, and is only rough.", "The change that spin–orbit coupling makes to the gap is from HSE06 made self-consistent with it.", "Coordinates of k are in the reciprocal axes of the conventional cell."], "structure": {"cell": {"a": 5.005, "b": 5.54, "c": 12.933, "alpha": 96.21, "beta": 92.63, "gamma": 109.87}, "sites": [["N", "2i", 0.4147, 0.061, 0.4974], ["H", "2i", 0.1331, 0.3634, 0.5091], ["H", "2i", 0.1017, 0.658, 0.667], ["H", "2i", 0.3228, 0.9122, 0.3089], ["H", "2i", 0.3534, 0.623, 0.153], ["U", "1a", 0, 0, 0], ["C", "2i", 0.2265, 0.5328, 0.671], ["C", "2i", 0.2431, 0.3708, 0.5842], ["C", "2i", 0.3618, 0.7075, 0.8594], ["C", "2i", 0.3751, 0.5363, 0.7655], ["C", "2i", 0.408, 0.2128, 0.5911], ["C", "2i", 0.4469, 0.7867, 0.3135], ["C", "2i", 0.4635, 0.6247, 0.2271], ["O", "2i", 0.0208, 0.764, 0.0796], ["O", "2i", 0.1716, 0.8099, 0.8603], ["O", "2i", 0.4555, 0.2528, 0.0632]], "relaxed_in": "r²SCAN+rVV10", "starting_structure": "a measured one from the Crystallography Open Database"}, "values": {"band_gap_eV": 2.67, "gap_type": "indirect", "valence_top_at": "near k = (0.3, 0.2, 0.3)", "conduction_bottom_at": "zone-boundary point k = (0.5, −0.5, 0)", "least_direct_gap_eV": 2.79, "least_direct_gap_at": "zone-boundary point k = (0.5, −0.5, 0.5)", "band_gap_with_spin_orbit_eV": 2.66, "least_direct_gap_with_spin_orbit_eV": 2.78}, "ground_state": {"method": "r²SCAN+rVV10", "program": "dft", "energy_above_hull_meV_per_atom": 260, "band_gap_eV": 1.37, "band_gap_with_spin_orbit_eV": 1.25, "magnetic_order": "none"}, "notes_on_the_results": {"notes": ["The remaining notes are on the crystal's structure and ground state.", "Its volume ends 6% smaller than in the measured structure from which it began. The calculation leaves out thermal and zero-point expansion."]}, "run_times": {"this_property": ["HSE06 single point with band energies (31 atoms, 50 k-points, bands at 9 k-points): 3.7 min on 32 vCPUs (AMD EPYC).", "HSE06 single point with band energies (31 atoms, 12 k-points, bands at 5 k-points): 1.8 min on 16 vCPUs (AMD EPYC).", "HSE06+SOC single point with band energies (31 atoms, 12 k-points, bands at 5 k-points): 13 min on 16 vCPUs (AMD EPYC).", "Together these used 5.9 vCPU-hours."]}}